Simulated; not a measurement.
{"formula": "CdC4N2H4Cl2", "space_group": "C2/m", "property": "dielectric response", "method": {"name": "r²SCAN perturbation theory for the field, and r²SCAN+rVV10 finite displacements for the vibrations, at 0 K", "program": "dft"}, "notes": ["Harmonic stretches of bonds to H lie several per cent above the real ones.", "Any group that turns in the real crystal, and would add to the static permittivity, is held here in one orientation.", "The indices and the reflectance, at normal incidence, hold well below the gap and above the vibrations, and the polarisability is by Clausius and Mossotti's relation. A single permittivity is a mean over directions, and the single index and the reflectance follow from the mean electronic permittivity. The principal indices are listed lowest first, and the birefringence is their spread.", "Tensors have x along a and y in the plane of a and b, and a Born tensor is that of the atom at its site's listed position, with a row for each direction of the field.", "The listed frequencies are harmonic, at Γ and transverse, with each degenerate set given once. Stability away from Γ wasn't calculated.", "The remaining notes are on the crystal's structure and ground state.", "The gap in r²SCAN+rVV10 is typically 20 to 30% too narrow, by our tests."], "structure": {"cell": {"a": 11.722, "b": 7.524, "c": 3.725, "beta": 94.37}, "sites": [["Cd", "2a", 0, 0, 0], ["C", "8j", 0.0912, 0.4078, 0.9104], ["N", "4g", 0, 0.3164, 0], ["H", "8j", 0.1647, 0.3332, 0.8348], ["Cl", "4i", 0.1578, 0, 0.537]], "relaxed_in": "r²SCAN+rVV10", "starting_structure": "a measured one from the Crystallography Open Database"}, "values": {"static_permittivity": 4.85, "electronic_permittivity": 3.11, "ionic_permittivity": 1.74, "refractive_index": 1.76, "principal_refractive_indices": [1.664, 1.791, 1.834], "birefringence": 0.169, "reflectance_below_the_gap": 0.076, "electronic_polarisability_Å3_per_formula_unit": 16.2, "static_permittivity_tensor": [[4.42, 0, -0.2], [0, 5.3, 0], [-0.2, 0, 4.84]], "electronic_permittivity_tensor": [[3.32, 0, -0.15], [0, 3.21, 0], [-0.15, 0, 2.81]], "born_charges_e": [{"site": "Cd", "mean": 2.42, "tensor": [[2.07, 0, -0.03], [0, 2.57, 0], [-0.03, 0, 2.63]]}, {"site": "C", "mean": 0.06, "tensor": [[0.04, -0.76, 0.06], [0.15, 0.02, -0.07], [0.04, 0.16, 0.12]]}, {"site": "N", "mean": -0.48, "tensor": [[-0.09, 0, -0.09], [0, -0.86, 0], [-0.05, 0, -0.47]]}, {"site": "H", "mean": 0.17, "tensor": [[0.15, 0.09, -0.01], [0, 0.21, 0.03], [-0.02, 0.03, 0.16]]}, {"site": "Cl", "mean": -1.21, "tensor": [[-1.33, 0, 0.01], [0, -0.89, 0], [0.02, 0, -1.41]]}], "infrared_active_frequencies_cm-1": [82, 119, 128, 179, 209, 210, 355, 447, 821, 1007, 1061, 1109, 1147, 1261, 1439, 1507, 3185, 3192], "permittivity_that_each_adds": [0.09, 0.65, 0.02, 0.54, 0.33, 0.03, 0.0, 0.04, 0.01, 0.0, 0.01, 0.0, 0.01, 0.0, 0.01, 0.0, 0.0, 0.0], "other_optical_frequencies_cm-1": [107, 109, 135, 154, 188, 213, 656, 715, 771, 945, 1007, 1052, 1235, 1356, 1562, 1630, 3183, 3194], "highest_polar_longitudinal_frequency_cm-1": 3193}, "ground_state": {"method": "r²SCAN+rVV10", "program": "dft", "energy_above_hull_meV_per_atom": 196, "magnetic_order": "none"}, "notes_on_the_results": {"notes": ["Light that passes straight through the layers has indices of 1.680 and 1.791, which differ by 0.110.", "For a field straight across the layers the static permittivity is 4.39. Of the 1.74 that the ions add to the mean permittivity, 0.65 comes from the vibration at 119 cm⁻¹ (kinetic energy 65% Cl and 34% Cd), 0.54 from that at 179 cm⁻¹ (71% Cl and 23% Cd) and 0.33 from that at 209 cm⁻¹ (67% Cl and 32% Cd). The polar vibrations' mean frequency, weighted by what each adds and taken over inverse squares, is 143 cm⁻¹.", "The lowest optical vibration's kinetic energy is 42% C, 33% Cd and 19% N, and the highest one's 91% H.", "The structure's symmetry forbids piezoelectricity."], "on_the_method": {"known_error": "In our tests against measurements, in r²SCAN, electronic permittivities of main-group and closed-shell compounds were typically 4% too high (65 crystals), and static ones under 20 were 4% off (85, mostly measured at room temperature), but no tested crystal was molecular or hydrogen-bonded."}}, "run_times": {"this_property": ["r²SCAN+rVV10 finite-difference Γ-point phonons with their ground state (13 atoms, 54 k-points): 37 s on 16 vCPUs (AMD EPYC).", "r²SCAN DFPT permittivity and Born charges with their ground state (13 atoms, 54 k-points, further k-points of its own for the field's response): 9 s on 16 vCPUs (AMD EPYC).", "Together these used 12 vCPU-minutes."]}}